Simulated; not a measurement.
{"formula": "Sr3CaSb2S", "space_group": "Immm", "property": "refractive index and optical absorption", "method": {"name": "r²SCAN+rVV10 by independent particles, moved to HSE06's gap, without excitons, local fields, phonons or spin–orbit coupling", "program": "dft", "known_error": "In our tests on 54 crystals with direct gaps over 1.2 eV, it missed the refractive index measured below the gap by 3% on average, while Abbe numbers were about a quarter too high, and absorption near the edge was often only half the measured."}, "notes": ["If p, d or f levels of Sb form a band edge, spin–orbit coupling mixes them, which can brighten a weak or forbidden transition, though not one that parity forbids, and can shrink the spread between polarisations.", "The onsets share the error of HSE06's gap. In our tests on 150 semiconductors to which it gave 1 to 4 eV, HSE06 missed the measured gap by 0.3 eV on average, and was up to about 1 eV too narrow in ionic ones.", "Coordinates of k are in the reciprocal axes of the conventional cell.", "The remaining notes are on the crystal's structure and ground state.", "Without spin–orbit coupling, a narrow gap in r²SCAN+rVV10 of a compound of Sb, Te, Hg or Tl can be too wide as well as too narrow.", "With spin–orbit coupling a gap in r²SCAN+rVV10 is usually too narrow, so it needn't be nearer the real one than the gap without."], "caution": "Some of these results are doubtful; see the notes after them.", "structure": {"cell": {"a": 5.209, "b": 5.393, "c": 17.2}, "sites": [["Sr", "2a", 0, 0, 0], ["Sr", "4j", 0.5, 0, 0.3239], ["Ca", "2c", 0.5, 0.5, 0], ["Sb", "4j", 0.5, 0, 0.1327], ["S", "2d", 0.5, 0, 0.5]], "relaxed_in": "r²SCAN+rVV10", "starting_structure": "a calculated one from the Alexandria database"}, "values": {"refractive_index_at_long_wavelengths": 2.79, "electronic_permittivity": 7.81, "refractive_index_at_589_nm": 3.54, "refractive_index_at_589_nm_by_polarisation": {"along a": 3.69, "along b": 3.66, "along c": 3.28}, "birefringence_at_long_wavelengths": 0.155, "birefringence_at_589_nm": 0.412, "abbe_number": null, "onset_of_direct_absorption_at_1_per_μm_eV": 1.75, "onset_above_band_gap_eV": 0.35, "onset_of_direct_absorption_at_10_per_μm_eV": 2.15, "direct_absorption_at_589_nm_per_μm": 9.1, "efficiency_of_an_ideal_solar_cell_0.5_μm_thick_by_direct_absorption_percent": 22.3}, "ground_state": {"method": "r²SCAN+rVV10", "program": "dft", "energy_above_hull_meV_per_atom": 77, "magnetic_order": "none"}, "notes_on_the_results": {"notes": ["Every transition is moved up by 0.25 eV, which makes the least direct gap 1.62 eV, as in HSE06. The band gap in HSE06 is 1.40 eV, and without phonons nothing is absorbed between the two.", "The transition across r²SCAN+rVV10's least direct gap, at the zone-boundary point k = (0, 0, 1), is weak: its Kane energy 2|p|²/m is 0.98 eV, as a mean over polarisations (2.9 along a, 0.00 along b and 0.00 along c). The first transition at that point whose mean Kane energy is 1 eV or more lies 0.24 eV higher.", "Some polarisation reaches 1 per μm at 1.64 eV, and at 1.83 eV all of them do, a spread of 0.19 eV. By axis, it is first reached at 1.64 eV along a, 1.80 eV along b and 1.83 eV along c.", "Up to 9 eV, the mean ε₂, smoothed by 0.1 eV, has a peak of 12 at 3.4 eV.", "Light of 589 nm lies above the direct gap, so the index there is the real part of a complex one, which we haven't tested and which can change fast with the wavelength. The mean index rises by 0.1090 from 656 to 486 nm, for an Abbe number of 23.4, which doesn't count, since the crystal absorbs at or near those wavelengths.", "Sunlight (AM1.5G) offers 32.8 mA/cm² above the band gap of 1.40 eV, of which a film 500 nm thick on a mirror, with no reflection at its front, absorbs 22.1 by direct transitions. With only the radiative loss of a perfect absorber with that gap, a film's efficiency would be 22.3%.", "Spin–orbit coupling, which is left out, narrows the least direct gap by 0.10 eV, and may move the onsets by as much."]}, "run_times": {"this_property": ["HSE06 single point (7 atoms, 64 k-points): 13 s on 16 vCPUs (AMD EPYC).", "r²SCAN+rVV10 single point with independent-particle optics (7 atoms, 64 k-points, 100 bands, k·p interpolation between the k-points): 48 s on 4 vCPUs (AMD EPYC).", "r²SCAN+rVV10 single point with independent-particle optics (7 atoms, 64 k-points, 1 k-point for the optics, 33 empty bands): 21 s on 4 vCPUs (AMD EPYC).", "Together these used 8.1 vCPU-minutes."]}}